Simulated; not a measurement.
{"formula": "CsIn7S9", "space_group": "Pmmn", "property": "phonon spectrum", "method": {"name": "harmonic phonons by finite displacements in r²SCAN+rVV10", "program": "The DFT code for the forces and phonopy 4.13 for the interpolation, with our own scripts for the force constants and sums", "known_error": "In our tests of r²SCAN on insulators without moments, the highest optical frequency at Γ, without any longitudinal shift, was typically 1.3% from the measured one (91 crystals) and the entropy at 298 K 1.2% (62), with nine in ten within about 6 and 4%, but one soft polar mode was 30% too low."}, "notes": ["The force constants are from frozen waves at 8 distinct wavevectors, on a superlattice that is at least 7 Å across.", "The LO–TO splitting is from Born charges and ε∞ found by perturbation theory with r²SCAN.", "On a superlattice under 10 Å across the displacements may be off by 5% or more, since it has few of the long waves on which they rest.", "The sums over the modes are given whether or not the crystal survives to each temperature, and leave out anharmonicity and thermal expansion.", "An instability between the calculated wavevectors could be missed, as could a weak one to a uniform strain.", "The Debye temperature is that of a Debye spectrum with the same mean frequency, and can lie far from the usual one, which rests on the sound waves.", "The dispersion's lines are in the reciprocal axes of the conventional cell, and run from Γ up to the wave that doubles the primitive cell. A point with * is interpolated, which is least sure for the lowest branches, and can make a real mode imaginary. At ζ = 0 the longitudinal modes have their shift for that direction. On a superlattice under 10 Å across, a low mode with * can be off by half or more, as one was in our test of HfVGe. Only the lowest and the highest modes are listed, and … stands for the rest.", "Wavevectors q are in the reciprocal axes of the conventional cell.", "The remaining notes are on the crystal's structure and ground state.", "The gap in r²SCAN+rVV10 is typically 20 to 30% too narrow, by our tests."], "values": {"has_imaginary_modes": false, "highest_frequency_cm-1": 362, "optical_frequencies_at_gamma_cm-1": [19, 22, 28, 28, 32, 33, 36, 38, 40, 43, 43, 44, 45, 45, 45, 50, 51, 56, 56, 57, 59, 63, 64, 64, 68, 71, 71, 77, 77, 83, 84, 84, 86, 86, 88, 95, 98, 112, 125, 135, 136, 150, 150, 166, 167, 171, 172, 190, 190, 193, 194, 195, 195, 204, 208, 209, 212, 214, 216, 230, 231, 232, 234, 234, 234, 235, 237, 238, 238, 248, 248, 253, 253, 253, 255, 255, 256, 260, 260, 273, 285, 287, 292, 294, 296, 296, 300, 300, 310, 311, 311, 324, 326, 331, 331, 345, 348, 359, 359], "frequencies_at_zone_boundary_cm-1": {"q = (0, 1/2, 0)": [11, 11, 13, 13, 20, 20, 34, 34, 34, 34, 40, 40, 41, 41, 43, 43, 46, 46, 49, 49, 56, 56, 60, 60, 64, 64, 69, 69, 73, 73, 77, 77, 84, 84, 84, 84, 88, 88, 97, 97, 123, 123, 136, 136, 150, 150, 166, 166, 172, 172, 190, 190, 194, 194, 195, 195, 209, 209, 212, 212, 216, 216, 231, 231, 234, 234, 234, 234, 238, 238, 238, 238, 249, 249, 253, 253, 255, 255, 255, 255, 260, 260, 286, 286, 291, 291, 296, 296, 300, 300, 311, 311, 312, 312, 325, 325, 331, 331, 348, 348, 359, 359], "q = (0, 0, 1/2)": [22, 25, 26, 27, 33, 34, 36, 37, 37, 38, 40, 40, 41, 43, 46, 46, 50, 53, 53, 55, 55, 56, 58, 63, 63, 64, 64, 65, 68, 71, 77, 77, 77, 83, 83, 85, 93, 93, 99, 107, 110, 118, 121, 123, 123, 126, 172, 172, 172, 174, 181, 181, 194, 194, 202, 204, 209, 211, 221, 221, 224, 226, 227, 228, 230, 232, 232, 233, 238, 238, 239, 240, 253, 253, 254, 255, 256, 256, 259, 260, 264, 270, 270, 272, 283, 287, 294, 296, 296, 297, 305, 306, 313, 313, 326, 328, 331, 331, 348, 351, 361, 362], "q = (0, 1/2, 1/2)": [25, 25, 27, 27, 33, 33, 37, 37, 38, 38, 40, 40, 41, 41, 44, 44, 52, 52, 54, 54, 56, 56, 59, 59, 64, 64, 64, 64, 72, 72, 77, 77, 81, 81, 83, 83, 93, 93, 101, 101, 116, 116, 121, 121, 125, 125, 172, 172, 173, 173, 181, 181, 194, 194, 202, 202, 210, 210, 221, 221, 225, 225, 227, 227, 231, 231, 233, 233, 238, 238, 239, 239, 253, 253, 254, 254, 257, 257, 258, 258, 267, 267, 272, 272, 286, 286, 295, 295, 296, 296, 305, 305, 313, 313, 327, 327, 331, 331, 350, 350, 361, 361], "q = (1/2, 0, 1/2)": [27, 27, 49, 49, 54, 54, 58, 58, 59, 59, 60, 60, 63, 63, 64, 64, 68, 68, 71, 71, 74, 74, 76, 76, 79, 79, 81, 81, 83, 83, 86, 86, 96, 96, 104, 104, 121, 121, 121, 121, 131, 131, 149, 149, 150, 150, 174, 174, 175, 175, 184, 184, 184, 184, 216, 216, 217, 217, 228, 228, 233, 233, 234, 234, 240, 240, 240, 240, 252, 252, 258, 258, 259, 259, 271, 271, 272, 272, 273, 273, 277, 277, 279, 279, 280, 280, 292, 292, 304, 304, 305, 305, 309, 309, 314, 314, 340, 340, 341, 341, 362, 362], "q = (1/2, 1/2, 1/2)": [27, 27, 49, 49, 54, 54, 58, 58, 58, 58, 62, 62, 62, 62, 66, 66, 66, 66, 72, 72, 74, 74, 75, 75, 79, 79, 81, 81, 84, 84, 86, 86, 97, 97, 104, 104, 121, 121, 121, 121, 131, 131, 149, 149, 150, 150, 175, 175, 175, 175, 184, 184, 184, 184, 216, 216, 217, 217, 228, 228, 233, 233, 234, 234, 240, 240, 240, 240, 252, 252, 258, 258, 259, 259, 272, 272, 272, 272, 273, 273, 277, 277, 279, 279, 280, 280, 292, 292, 304, 304, 305, 305, 309, 309, 314, 314, 340, 340, 341, 341, 362, 362], "q = (1/2, 0, 0)": [28, 28, 53, 53, 53, 53, 58, 58, 58, 58, 59, 59, 63, 63, 67, 67, 69, 69, 71, 71, 72, 72, 76, 76, 76, 76, 81, 81, 93, 93, 97, 97, 102, 102, 107, 107, 120, 120, 120, 120, 130, 130, 139, 139, 141, 141, 174, 174, 175, 175, 185, 185, 185, 185, 218, 218, 219, 219, 227, 227, 228, 228, 229, 229, 244, 244, 244, 244, 252, 252, 258, 258, 259, 259, 264, 264, 269, 269, 274, 274, 278, 278, 280, 280, 280, 280, 293, 293, 308, 308, 309, 309, 310, 310, 313, 313, 339, 339, 339, 339, 362, 362], "q = (1/2, 1/2, 0)": [28, 28, 53, 53, 53, 53, 57, 57, 57, 57, 59, 59, 62, 62, 67, 67, 69, 69, 71, 71, 72, 72, 75, 75, 79, 79, 80, 80, 95, 95, 95, 95, 102, 102, 107, 107, 120, 120, 120, 120, 130, 130, 139, 139, 141, 141, 175, 175, 175, 175, 185, 185, 185, 185, 219, 219, 219, 219, 227, 227, 228, 228, 230, 230, 244, 244, 244, 244, 252, 252, 258, 258, 259, 259, 265, 265, 268, 268, 276, 276, 277, 277, 280, 280, 280, 280, 293, 293, 308, 308, 309, 309, 310, 310, 313, 313, 339, 339, 339, 339, 362, 362]}, "dispersion_cm-1": {"(ζ, 0, 0)": {"ζ = 0": [0, 0, 0, 19, 22, 28, 28, 31, 33, 37, 38, 40, 43, 43, 44, 45, 45, 45, 50, "…", 345, 345, 348, 359, 359], "ζ = 1/4*": [26, 26, 32, 35, 37, 37, 38, 41, 41, 45, 47, 48, 53, 53, 57, 60, "…", 337, 350, 351, 354, 355], "ζ = 1/2": [28, 28, 53, 53, 53, 53, 58, 58, 58, 58, 59, 59, 63, 63, 67, 67, 69, 69, 71, 71, 72, 72, 76, 76, 76, 76, 81, 81, 93, 93, "…", 310, 310, 313, 313, 339, 339, 339, 339, 362, 362]}, "(0, ζ, 0)": {"ζ = 0": [0, 0, 0, 19, 22, 28, 28, 31, 33, 36, 39, 40, 43, 44, 45, 45, 45, 45, 50, "…", 331, 331, 347, 348, 359, 359], "ζ = 1/4*": [6, 7, 10, 16, 19, 27, 30, 31, 35, 36, 39, 40, 42, 43, 43, "…", 331, 331, 348, 348, 359, 359], "ζ = 1/2": [11, 11, 13, 13, 20, 20, 34, 34, 34, 34, 40, 40, 41, 41, 43, 43, 46, 46, 49, 49, 56, 56, 60, 60, 64, 64, 69, 69, 73, 73, "…", 312, 312, 325, 325, 331, 331, 348, 348, 359, 359]}, "(0, 0, ζ)": {"ζ = 0": [0, 0, 0, 19, 22, 28, 28, 32, 33, 36, 38, 40, 43, 43, 44, 45, 45, 45, 50, "…", 331, 331, 345, 355, 359, 359], "ζ = 1/4*": [15, 17, 24, 27, 28, 29, 34, 35, 36, 36, 39, 41, 42, 44, 45, "…", 331, 331, 347, 352, 360, 361], "ζ = 1/2": [22, 25, 26, 27, 33, 35, 36, 37, 37, 38, 40, 40, 41, 43, 46, "…", 331, 331, 348, 351, 361, 362]}}, "density_of_states": {"bin_width_cm-1": 20, "percent_of_modes": [0, 5, 11, 12, 7, 5, 3, 2, 4, 4, 4, 8, 9, 9, 5, 6, 3, 3, 1]}, "mean_frequency_cm-1": 176, "mean_frequency_by_element_cm-1": {"Cs": 51, "In": 119, "S": 235}, "debye_temperature_of_the_mean_frequency_K": 338, "widest_gap_cm-1": 16, "branch_groups": [{"branches": 46, "range_cm-1": [0, 150], "kinetic_energy_percent": {"In": 69, "S": 18, "Cs": 13}}, {"branches": 56, "range_cm-1": [166, 362], "kinetic_energy_percent": {"S": 82, "In": 18}}], "zero_point_energy_meV_per_atom": 32.7, "vibrational_free_energy_meV_per_atom": {"50 K": 32, "100 K": 26, "200 K": 5, "298 K": -27, "600 K": -167, "1000 K": -412}, "vibrational_entropy_J_per_K_mol_atoms": {"50 K": 5.9, "100 K": 13.9, "200 K": 26.7, "298 K": 35.6, "600 K": 52.3, "1000 K": 64.9}, "isochoric_heat_capacity_J_per_K_mol_atoms": {"50 K": 8.4, "100 K": 15.1, "200 K": 21.2, "298 K": 23.1, "600 K": 24.5, "1000 K": 24.8}, "isochoric_specific_heat_at_298_K_J_per_g_K": 0.321, "mean_on_site_force_constant_N_per_m": {"Cs": 24, "In": 137, "S": 116}, "rms_displacement_along_one_axis_at_298_K_Å": {"Cs": 0.188, "In": 0.122, "S": 0.121}, "rms_displacement_along_one_axis_at_0_K_Å": {"Cs": 0.055, "In": 0.043, "S": 0.055}, "rms_displacement_by_axis_at_298_K_Å": {"Cs": {"a": 0.15, "b": 0.25, "c": 0.144}, "In": {"a": 0.108, "b": 0.138, "c": 0.117}, "S": {"a": 0.105, "b": 0.135, "c": 0.12}}}, "structure": {"origin_choice": 2, "cell": {"a": 3.924, "b": 24.737, "c": 9.008}, "sites": [["Cs", "2a", 0.25, 0.25, 0.121], ["In", "2b", 0.25, 0.75, 0.3461], ["In", "4e", 0.25, 0.0994, 0.4441], ["In", "4e", 0.25, 0.1185, 0.7453], ["In", "4e", 0.25, 0.5364, 0.8409], ["S", "2a", 0.25, 0.25, 0.4958], ["S", "4e", 0.25, 0.0061, 0.3301], ["S", "4e", 0.25, 0.0593, 0.9696], ["S", "4e", 0.25, 0.6324, 0.7115], ["S", "4e", 0.25, 0.6758, 0.1592]], "relaxed_in": "r²SCAN+rVV10", "starting_structure": "a calculated one from the Materials Cloud three-dimensional crystals database, as copied in the data set Massive Atomic Diversity"}, "ground_state": {"method": "r²SCAN+rVV10", "program": "dft", "energy_above_hull_meV_per_atom": 0, "magnetic_order": "none"}, "notes_on_the_results": {"notes": ["The optical frequencies at Γ are without the shift of the longitudinal modes, which takes none above the highest.", "The zone's boundary is listed only where a wave doubles the cell. The softest mode there has 67% of its kinetic energy on In and 23% on S, and moves the atoms mostly along c."]}, "run_times": {"this_property": ["r²SCAN+rVV10 single point, 140 runs: from 49 s (34 atoms, 64 k-points) to 4.7 min (68 atoms, 32 k-points) on 16 vCPUs (Intel Xeon), summing to 4.9 h.", "r²SCAN DFPT permittivity and Born charges with their ground state (34 atoms, 20 k-points, further k-points of its own for the field's response): 1.9 min on 16 vCPUs (Intel Xeon).", "phonopy, phonon spectrum and thermal properties from given force constants (34 atoms): 11 s on 4 vCPUs (Intel Xeon).", "phonopy, phonon density of states from given force constants (34 atoms): 3 s on 4 vCPUs (Intel Xeon).", "phonopy, phonon dispersion from given force constants (34 atoms): 3 s on 4 vCPUs (Intel Xeon).", "Together these used 79 vCPU-hours."]}}